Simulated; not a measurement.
{"material": "amorphous InGaZnO₄", "defect": "W in place of Ga", "method": "These results are calculated by density functional theory, in the hybrid HSE06 unless a key names another functional. The film is modelled by 6 periodic cells, with no surface, which were chosen from 8 for a low energy and a wide gap. First the learned potential PET-MAD-S 1.6 quenched them from the melt at about 60 K/ps, with springs to keep hot anions from pairing. r²SCAN then aged each by keeping whichever of over 100 local disturbances lowered it, and r²SCAN+rVV10 relaxed it to zero stress. Plain r²SCAN then relaxed its atoms once more. Each site is a random Ga atom of a cell. The film only relaxes about the defect, and isn't melted or annealed with it, so an impurity that was there during growth may be bonded otherwise. Our plane-wave PAW DFT code relaxed each charge at fixed volume and spin, first in r²SCAN (500 eV) from distorted starts and from the neighbouring charges' structures, and then in HSE06 (450 eV) from the best of those, at the k-point (¼, ¼, ¼), with Γ too for the band edges. Spin–orbit coupling and zero-point motion are left out. Charged cells have Kumagai and Oba's correction, and vertical levels that of Gake et al., both in our own code, with the film's dielectric constants from perturbation theory in r²SCAN, at Γ in one to three of its cells.", "known_error": "In our tests, mostly on vacancies, H and main-group guests in oxides and nitrides, a site's thermodynamic level in HSE06 moved by 0.05 eV in VASP at the same structures (root mean square), by 0.2 in a cell four times as large, and by 0.2 with 60% more starts, which moved a mean of six sites by 0.1. Most hardly moved, and a few by 1 eV or more. Those starts moved HSE06's vertical levels by 0.4 eV, and formation energies in both HSE06 and r²SCAN by 0.2, apart from two sites in Si₃N₄. Where we compared them, HSE06's gaps of such cells lay from about 1.5 eV under measured ones (SiO₂ and AlN) to about 1 over (Nb₂O₅), so whether a level near an edge is in a real film's gap isn't settled.", "check_against_measurements": "In HSE06, eleven vertical levels in amorphous oxides were 0.9 eV from measured absorption, photoemission and detrapping energies (root mean square), which misses our bar of 0.6, though an absorption also has the attraction that these leave out. The error in a change was 1.2 eV, against 2.1 for predicting none. HSE06's thermodynamic levels in two silicate glasses failed against redox potentials in melts: under 80% of pairs were in order, and changes were worse than predicting none. A melt compensates each charge and these cells don't, and the errors follow the defect's charge, by about 1 eV for each unit.", "definitions": "A level is the Fermi level at which two relaxed charges are equal in energy, whatever barrier lies between them. A vertical level keeps the atoms of its first charge, and has no attraction between electron and hole. Each method's edges are its own highest filled and lowest empty levels of the same cell with nothing added. They can be tail states, and they and the film's own traps can lie on the miscoordinated atoms that a fast quench leaves. U is the level at which a charge gains an electron less that at which it loses one. It is given only at sites where every carrier is on or beside the defect, and the spin on the W changes in both steps with no bond between anions made or broken, so its mean needn't be the difference of the mean levels. A carrier counts as spread if under about half of it lies in a sphere of 15 atoms' volume. So small a cell can't hold a shallow, hydrogen-like state. A state with no unpaired electron is spin-restricted. Each method has its own state of each charge, which is the lowest that it found, except that one with a spread carrier has to be 0.7 eV lower to count, and one with a carrier trapped elsewhere 0.5 eV. Charges that weren't tried can be lower, as the film itself can trap further carriers. A bond is any contact within 0.45 Å of the covalent radii's sum that no third atom bridges at over 80°. Formation energies have the Fermi level at the method's own valence edge, and exchange atoms with bcc W and α-Ga. They leave out what the glass itself gained, where undoing the defect shows a gain. If the W held all the change, its formal valence would be the charge plus 3. An atom's spin or share is that in its Voronoi cell.", "charges_tried": ["+3", "+2", "+1", "0", "−1"], "site": "3 of 6", "place_angstrom": [9.74, 8.74, 3.86], "bonds_of_the_Ga_that_was_there_in_r2scan": "O at 1.83, O at 1.83, O at 1.85, O at 1.87 Å", "the_host_cells_atoms_by_number_of_bonds_in_r2scan": {"Ga": {"4": 9, "5": 6}, "In": {"5": 5, "6": 10}, "O": {"3": 24, "4": 36}, "Zn": {"4": 10, "5": 5}}, "structure_before_relaxing_made_from_the_r2scan_host": {"lattice_angstrom": [[11.193, -0.262, -0.136], [-0.263, 10.803, -0.078], [-0.131, -0.079, 10.673]], "positions_angstrom": {"Ga1": [0.13, 7.38, 0.63], "Ga2": [2.57, 9.74, 6.59], "Ga3": [3.86, 1.04, 4.49], "Ga4": [5.54, 6.13, 0.78], "Ga5": [6.96, 1.76, 7.5], "Ga6": [9.32, 9.32, 11.38], "Ga7": [7.17, 3.53, 2.09], "Ga8": [4.3, 9.15, 3.38], "Ga9": [9.48, 0.46, 6.67], "Ga10": [1.56, 3.1, 3.45], "Ga11": [3.21, 8.13, 0.65], "Ga12": [6.94, 7.1, 3.56], "Ga13": [5.36, 2.3, 10.32], "Ga14": [8.97, 8.47, 6.85], "In15": [2.09, 1.77, 6.79], "In16": [7.76, 2.2, 4.61], "In17": [4.68, 3.79, 7.03], "In18": [1.55, 6.71, 3.29], "In19": [4.29, 6.9, 5.77], "In20": [10.52, 3.91, 1.05], "In21": [4.56, 4.21, 3.6], "In22": [0.8, 10.43, 9.0], "In23": [10.08, 5.67, 8.34], "In24": [3.47, 1.12, 1.37], "In25": [7.38, 5.16, 6.05], "In26": [1.71, 4.87, 6.41], "In27": [4.36, 10.01, 8.98], "In28": [6.05, 9.75, 5.97], "In29": [10.47, 2.58, 8.89], "O30": [6.67, 5.79, 10.16], "O31": [5.87, 8.57, 9.52], "O32": [6.16, 5.68, 4.44], "O33": [0.9, 1.2, 2.87], "O34": [2.98, 0.22, 8.07], "O35": [9.38, 7.53, 10.98], "O36": [10.04, 7.03, 6.79], "O37": [8.85, 4.21, 4.88], "O38": [2.71, 8.86, 9.72], "O39": [5.22, -0.16, 4.45], "O40": [5.42, 5.82, 7.2], "O41": [2.51, 4.77, 2.8], "O42": [8.6, 4.72, 1.95], "O43": [3.66, 4.84, 5.39], "O44": [9.15, 9.92, 8.02], "O45": [8.77, 7.16, 3.83], "O46": [5.62, 4.69, 1.85], "O47": [3.22, 7.77, 4.12], "O48": [0.42, 6.83, 9.6], "O49": [-0.2, 3.56, 3.12], "O50": [3.35, 2.34, 3.22], "O51": [8.77, 1.85, 7.92], "O52": [-0.13, 6.12, 1.99], "O53": [9.45, 4.27, 9.84], "O54": [0.45, 5.91, 4.91], "O55": [8.03, 5.49, 7.95], "O56": [7.86, 10.2, 0.2], "O57": [9.86, 1.55, 5.19], "O58": [4.2, 8.91, 6.79], "O59": [9.37, 9.59, 5.44], "O60": [5.9, 2.95, 8.68], "O61": [3.92, 3.08, 0.32], "O62": [7.15, 2.77, 0.35], "O63": [11.04, 4.04, 7.35], "O64": [5.83, 8.32, 4.36], "O65": [7.58, 0.6, 5.98], "O66": [0.3, 1.29, 7.91], "O67": [6.65, 3.17, 6.26], "O68": [9.58, 9.92, 2.47], "O69": [3.78, 6.37, 0.36], "O70": [10.19, 1.86, 0.18], "O71": [6.25, 0.13, 8.1], "O72": [2.97, 10.47, 2.74], "O73": [1.63, 8.0, 1.54], "O74": [8.46, 1.89, 2.61], "O75": [1.28, 3.08, 5.32], "O76": [-0.26, 9.97, 10.75], "O77": [1.03, 9.05, 7.35], "O78": [1.89, 1.07, 10.51], "O79": [2.33, 6.77, 6.89], "O80": [4.07, 2.02, 6.03], "O81": [2.71, 3.54, 7.93], "O82": [0.37, 8.59, 4.12], "O83": [4.63, 8.82, 1.57], "O84": [7.16, 8.22, 7.02], "O85": [6.14, 2.79, 3.45], "O86": [6.78, 7.31, 1.72], "O87": [5.08, 0.62, 0.07], "O88": [1.14, 3.99, 0.0], "O89": [2.34, 0.1, 5.33], "Zn90": [9.83, 5.36, 3.58], "Zn91": [2.28, 2.82, 9.67], "Zn92": [7.39, 9.79, 8.87], "Zn93": [10.49, 3.36, 5.53], "Zn94": [0.44, 1.03, 1.0], "Zn95": [2.74, 4.76, 0.84], "Zn96": [8.29, 6.26, 0.84], "Zn97": [6.44, 6.92, 8.48], "Zn98": [6.34, 9.05, 0.74], "Zn99": [7.48, 4.16, 9.4], "Zn100": [1.2, 10.24, 3.52], "Zn101": [8.39, 1.27, 0.77], "Zn102": [10.22, 1.29, 3.25], "Zn103": [0.48, 7.66, 5.94], "Zn104": [1.86, 7.53, 8.55], "W105": [9.74, 8.74, 3.86]}}, "gap_in_hse06_ev": 2.7, "gap_in_r2scan_ev": 1.5, "levels": [{"charges": "+3/+2", "above_valence_edge_in_hse06_ev": 2.49, "below_conduction_edge_in_hse06_ev": 0.21, "above_valence_edge_in_r2scan_ev": 1.73}, {"charges": "+2/+1", "above_valence_edge_in_hse06_ev": 3.3, "below_conduction_edge_in_hse06_ev": -0.6, "above_valence_edge_in_r2scan_ev": 2.34, "notes_on_hse06": ["Here it lies above the conduction edge, so charge +1 is at best metastable."]}, {"charges": "+1/0", "above_valence_edge_in_hse06_ev": null, "below_conduction_edge_in_hse06_ev": null, "notes_on_hse06": ["Here there is no value, as a carrier is spread over the cell at charge 0."]}, {"charges": "0/−1", "above_valence_edge_in_hse06_ev": null, "below_conduction_edge_in_hse06_ev": null, "notes_on_hse06": ["Here there is no value, as a carrier is spread over the cell at charge 0 and −1."]}], "vertical_levels": [{"from_charge": "+2", "to_charge": "+3", "above_valence_edge_in_hse06_ev": 1.07, "below_conduction_edge_in_hse06_ev": 1.63}, {"from_charge": "+1", "to_charge": "+2", "above_valence_edge_in_hse06_ev": 1.52, "below_conduction_edge_in_hse06_ev": 1.18}], "u_by_charge_in_hse06_ev": {"+2": 0.81}, "states_in_hse06": [{"charge": "+3", "unpaired_electrons": 0, "lowest_of_the_charges_tried_at_fermi_levels": "below 2.49 eV", "formation_energy_in_r2scan_ev": -4.17, "correction_included_in_hse06_ev": 1.57, "bonds_of_the_added_W": "O at 1.72, O at 1.85, O at 1.87, O at 1.92, O at 2.01 Å", "unpaired_electrons_tried_in_either_method": [0], "starts": {"HSE06": 1, "r²SCAN": 9}, "largest_force_ev_per_angstrom": 0.022, "relaxed_positions_of_atoms_that_moved_over_0.15_angstrom": {"Ga1": [0.13, 7.3, 0.76], "Ga6": [9.33, 9.24, 10.46], "Ga9": [9.61, 0.67, 6.66], "Ga10": [1.84, 3.31, 3.5], "Ga14": [8.94, 8.32, 7.13], "In21": [4.73, 4.22, 3.62], "O32": [6.32, 5.61, 4.39], "O33": [-0.35, -0.24, 3.24], "O35": [9.45, 7.58, 11.22], "O44": [9.09, 9.39, 8.61], "O45": [8.77, 7.34, 3.89], "O47": [3.01, 7.93, 4.26], "O49": [0.48, 2.62, 2.47], "O51": [8.77, 1.68, 8.01], "O52": [-0.07, 5.94, 2.07], "O54": [0.46, 5.74, 4.92], "O57": [9.89, 1.73, 5.19], "O59": [9.53, 9.64, 5.78], "O64": [5.64, 8.19, 4.48], "O66": [0.17, 1.19, 7.81], "O68": [8.06, 9.74, 3.39], "O72": [2.85, 10.56, 2.73], "O74": [8.62, 2.01, 2.6], "O76": [-0.17, 10.08, 10.8], "O82": [0.09, 8.38, 4.17], "Zn90": [9.74, 5.53, 3.55], "Zn92": [7.17, 9.78, 8.86], "Zn93": [10.49, 3.58, 5.56], "Zn100": [1.27, 9.83, 3.52], "Zn102": [10.3, 1.39, 3.33], "W105": [9.53, 9.09, 4.0]}}, {"charge": "+2", "unpaired_electrons": 1, "carriers": "on or beside the defect", "lowest_of_the_charges_tried_at_fermi_levels": "above 2.49 eV", "formation_energy_in_r2scan_ev": -2.45, "correction_included_in_hse06_ev": 0.81, "bonds_of_the_added_W": "O at 1.79, O at 1.81, O at 1.92, O at 2.01, O at 2.06 Å", "atoms_with_most_spin": [{"atom": "W105", "spin": 0.73}], "unpaired_electrons_tried_in_either_method": [1], "starts": {"HSE06": 1, "r²SCAN": 12}, "largest_force_ev_per_angstrom": 0.021, "relaxed_positions_of_atoms_that_moved_over_0.15_angstrom": {"Ga1": [0.19, 7.19, 0.59], "Ga6": [9.23, 9.08, 10.93], "Ga9": [9.52, 0.66, 6.89], "Ga10": [1.81, 3.37, 3.57], "In21": [4.71, 4.21, 3.63], "O33": [-0.07, -0.07, 3.05], "O35": [9.45, 7.26, 10.63], "O48": [0.55, 6.71, 9.57], "O49": [0.39, 2.76, 2.61], "O51": [8.74, 1.97, 8.04], "O56": [7.85, 10.17, -0.02], "O57": [9.92, 1.62, 5.35], "O59": [9.23, 9.53, 5.2], "O68": [8.86, 9.03, 2.06], "O74": [8.58, 1.81, 2.67], "O78": [1.79, 1.04, 10.68], "Zn92": [7.31, 9.75, 8.71], "Zn93": [10.43, 3.46, 5.71], "Zn94": [0.32, 0.93, 1.16], "Zn96": [8.31, 6.12, 0.76], "Zn100": [1.39, 10.04, 3.58], "Zn102": [10.32, 1.35, 3.47], "W105": [9.78, 8.89, 3.6]}}, {"charge": "+1", "unpaired_electrons": 2, "carriers": "on or beside the defect", "formation_energy_in_r2scan_ev": -0.11, "correction_included_in_hse06_ev": 0.24, "bonds_of_the_added_W": "O at 1.75, O at 2.00, O at 2.01, O at 2.12, O at 2.27 Å", "atoms_with_most_spin": [{"atom": "W105", "spin": 1.49}], "other_minima": [{"uncorrected_energy_over_this_in_hse06_ev": -0.39, "unpaired_electrons": 2, "carriers": "some away from the defect"}, {"uncorrected_energy_over_this_in_hse06_ev": -0.24, "unpaired_electrons": 0, "carriers": "some spread over the cell"}], "unpaired_electrons_tried_in_either_method": [0, 2], "starts": {"HSE06": 3, "r²SCAN": 19}, "largest_force_ev_per_angstrom": 0.016, "relaxed_positions_of_atoms_that_moved_over_0.15_angstrom": {"Ga6": [9.2, 9.07, 10.4], "Ga9": [9.6, 0.57, 6.55], "Ga10": [1.8, 3.5, 3.62], "In21": [4.71, 4.27, 3.63], "In23": [10.06, 5.74, 8.54], "In26": [1.73, 4.85, 6.57], "O33": [-0.05, 0.09, 3.03], "O35": [9.39, 7.2, 10.42], "O37": [8.84, 4.34, 4.8], "O41": [2.64, 4.98, 2.81], "O44": [9.16, 9.47, 8.51], "O45": [8.72, 7.32, 3.99], "O47": [3.11, 7.91, 4.19], "O48": [0.58, 6.73, 9.67], "O49": [0.29, 3.1, 2.72], "O51": [8.79, 1.61, 7.95], "O56": [7.8, 10.21, 0.04], "O57": [9.86, 1.83, 5.22], "O59": [9.61, 9.7, 5.64], "O68": [9.12, 8.93, 1.84], "O71": [6.17, 0.14, 7.97], "O76": [-0.18, 9.63, 10.73], "O78": [1.74, 1.03, 10.67], "O82": [0.26, 8.52, 4.26], "Zn90": [9.72, 5.6, 3.53], "Zn92": [7.22, 9.76, 8.72], "Zn93": [10.45, 3.66, 5.62], "Zn94": [0.27, 0.7, 1.13], "Zn100": [1.32, 10.05, 3.64], "Zn102": [10.31, 1.52, 3.37], "W105": [9.71, 9.0, 3.49]}}, {"charge": "0", "unpaired_electrons": 1, "carriers": "some spread over the cell", "bonds_of_the_added_W": "O at 1.80, O at 1.81, O at 1.92, O at 2.01, O at 2.05 Å", "atoms_with_most_spin": [{"atom": "W105", "spin": 0.74}], "other_minima": [{"uncorrected_energy_over_this_in_hse06_ev": 0.35, "unpaired_electrons": 1}, {"uncorrected_energy_over_this_in_hse06_ev": 0.39, "unpaired_electrons": 3}], "unpaired_electrons_tried_in_either_method": [1, 3], "starts": {"HSE06": 4, "r²SCAN": 15}, "largest_force_ev_per_angstrom": 0.018, "relaxed_positions_of_atoms_that_moved_over_0.15_angstrom": {"Ga1": [0.18, 7.22, 0.6], "Ga6": [9.22, 9.08, 10.93], "Ga9": [9.55, 0.66, 6.9], "Ga10": [1.81, 3.36, 3.56], "O33": [-0.07, -0.07, 3.06], "O35": [9.44, 7.27, 10.61], "O48": [0.55, 6.71, 9.58], "O49": [0.4, 2.74, 2.6], "O51": [8.73, 1.97, 8.05], "O56": [7.84, 10.18, -0.02], "O57": [9.91, 1.63, 5.34], "O59": [9.24, 9.54, 5.21], "O68": [8.85, 9.03, 2.07], "O74": [8.58, 1.81, 2.67], "O78": [1.79, 1.04, 10.66], "O82": [0.32, 8.45, 4.12], "Zn92": [7.3, 9.74, 8.71], "Zn93": [10.44, 3.48, 5.69], "Zn94": [0.33, 0.94, 1.16], "Zn96": [8.32, 6.11, 0.73], "Zn100": [1.39, 10.03, 3.58], "Zn102": [10.32, 1.36, 3.47], "W105": [9.78, 8.9, 3.6]}}, {"charge": "−1", "unpaired_electrons": 2, "carriers": "some spread over the cell", "bonds_of_the_added_W": "O at 1.76, O at 2.01, O at 2.01, O at 2.12, O at 2.25 Å", "atoms_with_most_spin": [{"atom": "W105", "spin": 1.51}], "other_minima": [{"uncorrected_energy_over_this_in_hse06_ev": 0.16, "unpaired_electrons": 2}, {"uncorrected_energy_over_this_in_hse06_ev": 0.44, "unpaired_electrons": 0}], "unpaired_electrons_tried_in_either_method": [0, 2, 4], "starts": {"HSE06": 4, "r²SCAN": 16}, "largest_force_ev_per_angstrom": 0.008, "relaxed_positions_of_atoms_that_moved_over_0.15_angstrom": {"Ga1": [0.14, 7.54, 0.59], "Ga6": [9.19, 9.06, 10.4], "Ga9": [9.65, 0.57, 6.55], "Ga10": [1.8, 3.5, 3.61], "In21": [4.7, 4.27, 3.63], "In23": [10.06, 5.73, 8.54], "In26": [1.73, 4.85, 6.58], "O33": [-0.06, 0.09, 3.04], "O35": [9.37, 7.19, 10.4], "O37": [8.84, 4.34, 4.8], "O41": [2.64, 4.98, 2.81], "O44": [9.16, 9.46, 8.51], "O45": [8.72, 7.32, 3.99], "O47": [3.13, 7.91, 4.18], "O48": [0.57, 6.74, 9.67], "O49": [0.27, 3.13, 2.73], "O51": [8.79, 1.61, 7.96], "O56": [7.79, 10.21, 0.02], "O57": [9.86, 1.83, 5.21], "O59": [9.61, 9.69, 5.62], "O66": [0.19, 1.15, 7.79], "O68": [9.09, 8.94, 1.84], "O70": [10.25, 1.72, 0.19], "O71": [6.17, 0.13, 7.97], "O76": [-0.19, 9.58, 10.75], "O78": [1.71, 1.01, 10.66], "O82": [0.26, 8.52, 4.26], "Zn90": [9.73, 5.59, 3.54], "Zn92": [7.22, 9.75, 8.7], "Zn93": [10.46, 3.66, 5.61], "Zn94": [0.27, 0.68, 1.14], "Zn100": [1.32, 10.05, 3.64], "Zn102": [10.3, 1.52, 3.35], "W105": [9.69, 9.0, 3.49]}}]}